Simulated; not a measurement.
{"formula": "Mn3SnN", "space_group": "Pm-3m", "property": "shifts of the vibrations at Γ with pressure", "method": {"name": "harmonic modes at Γ, from force constants by displacements in r²SCAN, in cells with 2% less and more volume, with the shape and atoms relaxed, in the same magnetic order", "program": "The DFT code, with our own scripts for the modes and their slopes", "known_error": "In our only test on a metal, Sb, the slope was nearly twice the measured one, while in 14 insulators without moments, half of 62 measured slopes, all under 10 cm⁻¹ per GPa, were met within 0.4."}, "notes": ["A Grüneisen parameter is −d ln ν/d ln V, and a slope is that times the frequency over the bulk modulus, both at zero pressure and 0 K.", "In our tests, two codes' Grüneisen parameters differed by up to 0.15 for lines above 170 cm⁻¹, and mostly by up to 0.4 for those from 90 to 150, and none under 90 was compared. For a line near 90 cm⁻¹ that pressure softens fast, they were −5.9 and −4.4.", "In our tests on 20 non-magnetic metals in r²SCAN, 1.5 times the k-points along each axis changed the highest line's Grüneisen parameter by 3% or less in 18, and by 10 and 14% in the other two.", "The magnetic order lowers the symmetry, and so splits some lines. Their means are given.", "The k-points can move a metal's low modes far: in our tests a denser mesh raised one by half in one metal, and made a large imaginary one real in another.", "The values leave out spin–orbit coupling.", "The remaining notes are on the crystal's structure and ground state.", "A non-collinear magnetic order, of which none was calculated, may be lower.", "r²SCAN can give a metal moments that are too large, or that the real one lacks, and can choose the wrong order.", "r²SCAN's large moments on Mn made several metals' volumes over 5% too large in our tests."], "caution": "Some of these results are doubtful; see the notes after them.", "structure": {"cell": {"a": 4.087}, "sites": [["Mn", "3c", 0, 0.5, 0.5], ["Sn", "1a", 0, 0, 0], ["N", "1b", 0.5, 0.5, 0.5]], "relaxed_in": "r²SCAN", "starting_structure": "a calculated one from the Materials Project"}, "values": {"highest_mode_slope_cm-1_per_GPa": 9.5, "highest_mode_gruneisen_parameter": 1.76, "least_gruneisen_parameter_of_modes_from_50_cm-1": 1.37, "modes": [{"frequency_cm-1": 157, "symmetry": "T1u", "allowed_in": "infrared", "gruneisen_parameter": 1.5, "slope_cm-1_per_GPa": 2.7, "kinetic_energy_and_motion": "Sn 57%, Mn 40%"}, {"frequency_cm-1": 162, "symmetry": "T2u", "allowed_in": "neither Raman nor infrared", "gruneisen_parameter": 1.7, "slope_cm-1_per_GPa": 3.0, "kinetic_energy_and_motion": "Mn 100%"}, {"frequency_cm-1": 229, "symmetry": "T1u", "allowed_in": "infrared", "gruneisen_parameter": 1.37, "slope_cm-1_per_GPa": 3.5, "kinetic_energy_and_motion": "Mn 93%"}, {"frequency_cm-1": 480, "symmetry": "T1u", "allowed_in": "infrared", "gruneisen_parameter": 1.76, "slope_cm-1_per_GPa": 9.5, "kinetic_energy_and_motion": "N 88%; stretches Mn–N"}], "bulk_modulus_GPa": 89}, "ground_state": {"method": "r²SCAN", "program": "dft", "energy_above_hull_meV_per_atom": 0, "magnetic_order": "antiferromagnetic", "kind_of_order_is_decided_in_this_method": false}, "notes_on_the_results": {"notes": ["If it's really a metal, free electrons largely hide the infrared lines.", "A separate calculation of its harmonic spectrum, by frozen waves, found no imaginary mode at its own wavevectors.", "The remaining notes are on the crystal's structure and ground state.", "The magnetic order is undecided, since the lowest states are too close to rank with confidence.", "In its magnetic order, a distortion strains the crystal by up to 2.7%, which is averaged out in the structure that is given."]}, "run_times": {"this_property": ["r²SCAN relaxation in a fixed cell, 5 runs (10 atoms, 9×9×9 k-mesh, spin-polarised, 1 step): 11 to 13 s each on 16 vCPUs (AMD EPYC), summing to 60 s.", "r²SCAN finite-difference Γ-point phonons with their ground state, 3 runs (10 atoms, 9×9×9 k-mesh, spin-polarised): 7.1 to 9.7 min each on 16 vCPUs, summing to 25 min.", "Together these used 6.9 vCPU-hours."]}}